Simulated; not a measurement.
{"material": "amorphous Ti₀.₈Y₀.₂O₁.₉ on InGaP₂", "family": "amorphous insulators on silicon, germanium and other cubic channels", "design": {"channel": "InGaP2", "host": "Ti", "guest": "Y", "share": 0.2, "nitrogen": 0}, "what": "one periodic stack of amorphous Ti₀.₈Y₀.₂O₁.₉ and InGaP₂(001), with two interfaces", "formula": "Ga24In24Ti40Y10O107P40", "method": "A stack is periodic, with two abrupt interfaces on InGaP₂(001), and has no native oxide, interlayer, hydrogen or fixed charge. Both of the channel's faces end in Ga and In. The insulator has just enough extra anions to take the electrons of the faces' cut bonds. The channel is an unstrained, ordered cell of eight atoms, and not a random alloy. The insulator was melted and quenched between the faces by the learned potential PET-MAD, with every mass set to 25 u, under restraints that keep the channel whole, its back bonds free of anions, the anions apart and the film unpolarised. Then r²SCAN relaxed it for up to about eight steps at one k-point, with the channel's inner planes held, and lined up the two sides by the potentials at their atoms. The insulator's edges are medians over 6 cells of the glass alone, which PET-MAD quenched and r²SCAN relaxed. They are from PBE0 with 1/ε∞ of exact exchange, in one snapshot of PET-MAD's zero-point and 300 K vibrations. The channel's edges are HSE06's at r²SCAN's lattice, with the valence edge raised as spin–orbit coupling raises r²SCAN's. The code is our DFT code, but for the channel's lattice and spin–orbit shift and the glass's ε∞, which are VASP's.", "check_against_measurements": {"summary": "This method failed its check, against internal photoemission from one group on 12 channels and photoemission from seven groups on silicon. Between channels, a change in the insulator's conduction edge over the channel's valence edge was 0.68 eV off (root mean square), where 0.5 was allowed and predicting no change gives 0.70. A change of insulator was 0.69 eV off for electrons, against 0.64, and 0.87 for holes, against 0.92. Without silica, both were about twice as far off as predicting no change. Against internal photoemission, the conduction edges of insulators other than silica lay 0.5 eV too low on silicon, on average, and 0.5 eV too high on germanium. Barriers for holes were 0.7 eV too high on average, and Al₂O₃'s and HfO₂'s on silicon 0.9 to 2.3 eV too high. Nine of the alloy channels weren't compared, SiGe among them. The channel's gap, which the barrier for electrons subtracts, is unchecked, as are the density, the permittivity and the bonds.", "properties": {}}, "caveats": ["The potential feels no long-range field, and it sets where the ions near the interface end up, and so the interface's dipole. Melting eight pairs again in r²SCAN moved their mean barriers by up to 0.7 eV, and the standard errors leave that out.", "A stack has a gap if r²SCAN gives it over 0.3 eV at its one k-point. The others are averaged in, and the mean is unsound if they are the majority.", "By our own rule, a cell is partly crystallised if its cations' strongest Bragg peak is over half a perfect crystal's. Glassy ones have 0.15 to 0.4 of it, and some lie between.", "The hybrid's gaps of these glasses can miss those of real films by about 2 eV either way. Silica's is 9.9 eV against a measured 8.9 (Afanas'ev and Stesmans, 2000)."], "this_stack": {"electron_barrier_ev": 0.368, "hole_barrier_ev": 2.813, "r2scan_gap_at_one_k_point_ev": 1.187}, "mean_of_all_stacks": {"electron_barrier_ev": 0.818, "hole_barrier_ev": 2.365, "percent_with_a_gap": 100.0}, "partly_crystallised": false, "strongest_bragg_peak_of_the_cations": 0.267, "mean_atom_of_the_channel_faces": {"bonds_to_insulator_anions": 2.125, "bonds_to_insulator_cations": 0.188, "bonds_along_the_face": 0.0, "share_with_under_four_bonds": 0.062}, "largest_force_left_ev_angstrom": 0.396, "quench_ps": 14.1, "structure_from_learned_potential": {"lattice_angstrom": [[11.355, 0.0, 0.0], [0.0, 11.355, 0.0], [0.0, 0.0, 35.392]], "sites_fractional": [["Ga", 0.9997, 0.9989, 0.3963], ["In", 0.2854, 0.2823, 0.3914], ["Ga", 0.0211, 0.5141, 0.4037], ["In", 0.2414, 0.7466, 0.4046], ["Ga", 0.5092, 0.0048, 0.3966], ["In", 0.7072, 0.2328, 0.4012], ["Ga", 0.4791, 0.493, 0.4014], ["In", 0.7752, 0.7648, 0.404], ["P", 0.1116, 0.376, 0.3615], ["P", 0.3876, 0.1232, 0.3572], ["P", 0.12, 0.8754, 0.3605], ["P", 0.3838, 0.6344, 0.3621], ["P", 0.6076, 0.3807, 0.3597], ["P", 0.8829, 0.1394, 0.363], ["P", 0.6224, 0.8674, 0.3618], ["P", 0.8943, 0.6264, 0.3618], ["Ga", 0.9986, 0.2523, 0.3208], ["In", 0.249, 0.0003, 0.3196], ["Ga", 0.0019, 0.7503, 0.3206], ["In", 0.2517, 0.5053, 0.3215], ["Ga", 0.5027, 0.253, 0.3191], ["In", 0.754, 0.0025, 0.3222], ["Ga", 0.5019, 0.7498, 0.3214], ["In", 0.7531, 0.503, 0.3223], ["P", 0.1144, 0.125, 0.2807], ["P", 0.3856, 0.375, 0.2807], ["P", 0.1144, 0.625, 0.2807], ["P", 0.3856, 0.875, 0.2807], ["P", 0.6144, 0.125, 0.2807], ["P", 0.8856, 0.375, 0.2807], ["P", 0.6144, 0.625, 0.2807], ["P", 0.8856, 0.875, 0.2807], ["Ga", 0.0, 0.0, 0.2406], ["In", 0.25, 0.25, 0.2406], ["Ga", 0.0, 0.5, 0.2406], ["In", 0.25, 0.75, 0.2406], ["Ga", 0.5, 0.0, 0.2406], ["In", 0.75, 0.25, 0.2406], ["Ga", 0.5, 0.5, 0.2406], ["In", 0.75, 0.75, 0.2406], ["P", 0.1144, 0.375, 0.2005], ["P", 0.3856, 0.125, 0.2005], ["P", 0.1144, 0.875, 0.2005], ["P", 0.3856, 0.625, 0.2005], ["P", 0.6144, 0.375, 0.2005], ["P", 0.8856, 0.125, 0.2005], ["P", 0.6144, 0.875, 0.2005], ["P", 0.8856, 0.625, 0.2005], ["Ga", 0.0, 0.25, 0.1604], ["In", 0.25, 0.0, 0.1604], ["Ga", 0.0, 0.75, 0.1604], ["In", 0.25, 0.5, 0.1604], ["Ga", 0.5, 0.25, 0.1604], ["In", 0.75, 0.0, 0.1604], ["Ga", 0.5, 0.75, 0.1604], ["In", 0.75, 0.5, 0.1604], ["P", 0.1144, 0.125, 0.1203], ["P", 0.3856, 0.375, 0.1203], ["P", 0.1144, 0.625, 0.1203], ["P", 0.3856, 0.875, 0.1203], ["P", 0.6144, 0.125, 0.1203], ["P", 0.8856, 0.375, 0.1203], ["P", 0.6144, 0.625, 0.1203], ["P", 0.8856, 0.875, 0.1203], ["Ga", 0.9956, 0.0047, 0.0818], ["In", 0.2491, 0.2533, 0.0771], ["Ga", 0.0085, 0.4963, 0.0776], ["In", 0.2502, 0.7491, 0.0812], ["Ga", 0.5018, 0.0043, 0.0783], ["In", 0.7551, 0.2435, 0.0787], ["Ga", 0.5079, 0.4957, 0.082], ["In", 0.7563, 0.7449, 0.0781], ["P", 0.1258, 0.3849, 0.0328], ["P", 0.3928, 0.1293, 0.0363], ["P", 0.1228, 0.8886, 0.0454], ["P", 0.3897, 0.6184, 0.0453], ["P", 0.6262, 0.3836, 0.0406], ["P", 0.8777, 0.1065, 0.0396], ["P", 0.6285, 0.8812, 0.0367], ["P", 0.8988, 0.625, 0.0353], ["Ga", 0.9997, 0.2381, 0.0048], ["In", 0.2401, 0.018, 0.9994], ["Ga", 0.028, 0.7625, 0.0035], ["In", 0.3189, 0.4936, 0.9923], ["Ga", 0.5098, 0.2666, 0.9986], ["In", 0.7744, 0.9292, 0.9827], ["Ga", 0.492, 0.7556, 0.0092], ["In", 0.7785, 0.4772, 0.9966], ["O", 0.1018, 0.6322, 0.8047], ["O", 0.6898, 0.6499, 0.5095], ["O", 0.5998, 0.6844, 0.8819], ["Ti", 0.5606, 0.1795, 0.7301], ["Y", 0.2736, 0.2426, 0.7892], ["O", 0.7732, 0.1262, 0.4628], ["O", 0.3724, 0.3958, 0.4227], ["Ti", 0.1989, 0.6696, 0.8441], ["Ti", 0.1766, 0.29, 0.6308], ["O", 0.9066, 0.2609, 0.5005], ["O", 0.1807, 0.1791, 0.7408], ["Ti", 0.0517, 0.6294, 0.6171], ["Ti", 0.3601, 0.373, 0.7029], ["O", 0.6515, 0.243, 0.5297], ["Ti", 0.4628, 0.9912, 0.797], ["O", 0.2171, 0.4468, 0.715], ["O", 0.5865, 0.1186, 0.4204], ["O", 0.231, 0.9517, 0.7149], ["O", 0.7622, 0.768, 0.6356], ["O", 0.9821, 0.7555, 0.5938], ["O", 0.9513, 0.1898, 0.7217], ["O", 0.4127, 0.6929, 0.6302], ["Ti", 0.7523, 0.2661, 0.4889], ["Ti", 0.2834, 0.7804, 0.9476], ["Ti", 0.9115, 0.2893, 0.628], ["O", 0.0521, 0.9914, 0.5855], ["O", 0.5579, 0.107, 0.7755], ["Ti", 0.8359, 0.3177, 0.7336], ["Y", 0.4458, 0.1431, 0.6436], ["Ti", 0.8647, 0.9978, 0.4652], ["O", 0.8309, 0.3334, 0.781], ["O", 0.3354, 0.5907, 0.7723], ["O", 0.772, 0.2704, 0.9065], ["O", 0.8532, 0.2642, 0.5807], ["O", 0.9464, 0.6049, 0.9152], ["Ti", 0.8257, 0.6235, 0.537], ["O", 0.7966, 0.6239, 0.4415], ["O", 0.7333, 0.5249, 0.9417], ["O", 0.9296, 0.5888, 0.6554], ["O", 0.5767, 0.132, 0.5992], ["O", 0.5265, 0.8219, 0.501], ["O", 0.8758, 0.3217, 0.9766], ["O", 0.0818, 0.3868, 0.9115], ["O", 0.15, 0.1086, 0.6579], ["O", 0.6754, 0.9706, 0.5412], ["Y", 0.922, 0.4906, 0.8], ["O", 0.5411, 0.6435, 0.7366], ["O", 0.2878, 0.8945, 0.5785], ["Ti", 0.3899, 0.9184, 0.6994], ["O", 0.2865, 0.9278, 0.5002], ["Ti", 0.6095, 0.4149, 0.6623], ["O", 0.0028, 0.9649, 0.8996], ["O", 0.8697, 0.1563, 0.6515], ["O", 0.559, 0.3958, 0.616], ["Ti", 0.1163, 0.9531, 0.4869], ["Y", 0.1286, 0.5699, 0.9237], ["O", 0.7092, 0.4341, 0.7171], ["Ti", 0.1831, 0.0017, 0.6194], ["Y", 0.9235, 0.7845, 0.898], ["O", 0.7712, 0.5702, 0.5839], ["Y", 0.1315, 0.7872, 0.6986], ["O", 0.8326, 0.7867, 0.5409], ["O", 0.4411, 0.0834, 0.5326], ["O", 0.0888, 0.1316, 0.9756], ["Y", 0.7042, 0.3802, 0.5769], ["Ti", 0.0612, 0.5037, 0.6935], ["O", 0.8498, 0.0648, 0.9508], ["O", 0.7568, 0.5988, 0.7818], ["O", 0.2801, 0.1135, 0.5951], ["O", 0.1551, 0.4095, 0.7897], ["O", 0.9504, 0.8683, 0.971], ["O", 0.2227, 0.258, 0.8474], ["Ti", 0.2988, 0.03, 0.5452], ["O", 0.7153, 0.3621, 0.4495], ["O", 0.1852, 0.9299, 0.9505], ["O", 0.5605, 0.6775, 0.9699], ["O", 0.7518, 0.8757, 0.4713], ["Ti", 0.4669, 0.7822, 0.8624], ["O", 0.2164, 0.5248, 0.8659], ["O", 0.3425, 0.7407, 0.829], ["Ti", 0.5898, 0.1016, 0.551], ["O", 0.6415, 0.5886, 0.6636], ["O", 0.3679, 0.837, 0.9866], ["Ti", 0.7031, 0.819, 0.6814], ["Ti", 0.9802, 0.8658, 0.5574], ["O", 0.7873, 0.4479, 0.5136], ["O", 0.0892, 0.8211, 0.5239], ["O", 0.4498, 0.4944, 0.6833], ["Ti", 0.712, 0.6556, 0.8362], ["Ti", 0.8595, 0.0808, 0.6971], ["Ti", 0.1352, 0.3752, 0.8623], ["O", 0.8143, 0.7636, 0.8471], ["O", 0.4398, 0.8675, 0.7603], ["O", 0.3229, 0.7123, 0.4596], ["O", 0.1239, 0.6177, 0.4243], ["Ti", 0.1185, 0.0812, 0.7096], ["O", 0.9482, 0.9907, 0.5126], ["O", 0.3585, 0.9651, 0.6517], ["O", 0.2012, 0.6464, 0.5881], ["Ti", 0.3972, 0.8451, 0.4721], ["O", 0.1678, 0.8423, 0.6388], ["Ti", 0.7721, 0.2088, 0.9507], ["Ti", 0.1657, 0.4745, 0.5601], ["Ti", 0.1875, 0.5419, 0.7656], ["Ti", 0.7806, 0.6105, 0.6362], ["O", 0.8744, 0.9156, 0.4172], ["Ti", 0.4485, 0.7089, 0.7768], ["O", 0.0577, 0.3694, 0.6571], ["O", 0.134, 0.7049, 0.9702], ["O", 0.9894, 0.4364, 0.4495], ["O", 0.5057, 0.9225, 0.843], ["O", 0.0801, 0.3623, 0.5296], ["O", 0.3125, 0.2769, 0.6636], ["Y", 0.1421, 0.665, 0.4849], ["O", 0.0864, 0.6274, 0.7309], ["O", 0.5412, 0.2778, 0.6817], ["O", 0.3331, 0.7481, 0.6996], ["O", 0.5385, 0.8175, 0.6833], ["O", 0.1432, 0.6203, 0.6611], ["O", 0.3127, 0.6143, 0.9463], ["O", 0.4834, 0.0627, 0.7034], ["O", 0.1699, 0.0931, 0.5212], ["Y", 0.8759, 0.431, 0.8986], ["O", 0.7539, 0.7954, 0.9376], ["O", 0.379, 0.8034, 0.9043], ["O", 0.1315, 0.845, 0.452], ["O", 0.779, 0.3966, 0.6389], ["O", 0.9912, 0.97, 0.7042], ["O", 0.4225, 0.2931, 0.744], ["O", 0.7443, 0.9635, 0.6924], ["O", 0.9687, 0.5864, 0.5131], ["O", 0.4044, 0.3528, 0.9729], ["O", 0.7739, 0.7147, 0.713], ["Y", 0.0102, 0.1741, 0.5464], ["Ti", 0.4586, 0.6669, 0.6788], ["O", 0.0568, 0.2307, 0.6027], ["Ti", 0.6962, 0.5894, 0.735], ["O", 0.5654, 0.556, 0.4406], ["O", 0.628, 0.1949, 0.9718], ["O", 0.4116, 0.9156, 0.4269], ["O", 0.1252, 0.7342, 0.8834], ["O", 0.0255, 0.0468, 0.4478], ["Ti", 0.0273, 0.9985, 0.9458], ["Ti", 0.2825, 0.7631, 0.6097], ["O", 0.9831, 0.3899, 0.846], ["O", 0.9494, 0.4434, 0.7254], ["O", 0.558, 0.6996, 0.8123], ["O", 0.7882, 0.5247, 0.8502], ["Ti", 0.962, 0.4215, 0.4983], ["O", 0.2437, 0.3829, 0.5957], ["O", 0.023, 0.5057, 0.5876], ["Ti", 0.6812, 0.8319, 0.5133], ["Ti", 0.6593, 0.6665, 0.9322], ["Ti", 0.6968, 0.5361, 0.4657], ["O", 0.7253, 0.1851, 0.7208], ["O", 0.2302, 0.5433, 0.5213], ["O", 0.3318, 0.0625, 0.8007]]}, "structure_after_r2scan": {"lattice_angstrom": [[11.355, 0.0, 0.0], [0.0, 11.355, 0.0], [0.0, 0.0, 35.392]], "sites_fractional": [["Ga", 0.9904, 0.9949, 0.398], ["In", 0.2809, 0.2752, 0.393], ["Ga", 0.0136, 0.5041, 0.4048], ["In", 0.2311, 0.7356, 0.4052], ["Ga", 0.4999, 0.9993, 0.3975], ["In", 0.6979, 0.2252, 0.4013], ["Ga", 0.4715, 0.4875, 0.3998], ["In", 0.7685, 0.7565, 0.4028], ["P", 0.1073, 0.3691, 0.3625], ["P", 0.3832, 0.1197, 0.3571], ["P", 0.1144, 0.8725, 0.3623], ["P", 0.3784, 0.6322, 0.362], ["P", 0.6042, 0.377, 0.3597], ["P", 0.8781, 0.1373, 0.3642], ["P", 0.6155, 0.8629, 0.3626], ["P", 0.8928, 0.6223, 0.3617], ["Ga", 0.9952, 0.2484, 0.3208], ["In", 0.2442, 0.9953, 0.3198], ["Ga", 0.0001, 0.7483, 0.3206], ["In", 0.2472, 0.5003, 0.3218], ["Ga", 0.4995, 0.25, 0.319], ["In", 0.75, 0.9985, 0.323], ["Ga", 0.4981, 0.7473, 0.3209], ["In", 0.7502, 0.5002, 0.322], ["P", 0.1144, 0.125, 0.2807], ["P", 0.3856, 0.375, 0.2807], ["P", 0.1144, 0.625, 0.2807], ["P", 0.3856, 0.875, 0.2807], ["P", 0.6144, 0.125, 0.2807], ["P", 0.8856, 0.375, 0.2807], ["P", 0.6144, 0.625, 0.2807], ["P", 0.8856, 0.875, 0.2807], ["Ga", 0.0, 0.0, 0.2406], ["In", 0.25, 0.25, 0.2406], ["Ga", 0.0, 0.5, 0.2406], ["In", 0.25, 0.75, 0.2406], ["Ga", 0.5, 0.0, 0.2406], ["In", 0.75, 0.25, 0.2406], ["Ga", 0.5, 0.5, 0.2406], ["In", 0.75, 0.75, 0.2406], ["P", 0.1144, 0.375, 0.2005], ["P", 0.3856, 0.125, 0.2005], ["P", 0.1144, 0.875, 0.2005], ["P", 0.3856, 0.625, 0.2005], ["P", 0.6144, 0.375, 0.2005], ["P", 0.8856, 0.125, 0.2005], ["P", 0.6144, 0.875, 0.2005], ["P", 0.8856, 0.625, 0.2005], ["Ga", 0.0, 0.25, 0.1604], ["In", 0.25, 0.0, 0.1604], ["Ga", 0.0, 0.75, 0.1604], ["In", 0.25, 0.5, 0.1604], ["Ga", 0.5, 0.25, 0.1604], ["In", 0.75, 0.0, 0.1604], ["Ga", 0.5, 0.75, 0.1604], ["In", 0.75, 0.5, 0.1604], ["P", 0.1144, 0.125, 0.1203], ["P", 0.3856, 0.375, 0.1203], ["P", 0.1144, 0.625, 0.1203], ["P", 0.3856, 0.875, 0.1203], ["P", 0.6144, 0.125, 0.1203], ["P", 0.8856, 0.375, 0.1203], ["P", 0.6144, 0.625, 0.1203], ["P", 0.8856, 0.875, 0.1203], ["Ga", 0.9941, 0.0058, 0.0823], ["In", 0.2479, 0.2526, 0.077], ["Ga", 0.0067, 0.4968, 0.0779], ["In", 0.2484, 0.7501, 0.0818], ["Ga", 0.5006, 0.0033, 0.0789], ["In", 0.7539, 0.2435, 0.0791], ["Ga", 0.5067, 0.4968, 0.0824], ["In", 0.7517, 0.747, 0.0785], ["P", 0.1226, 0.3836, 0.0325], ["P", 0.389, 0.1247, 0.0371], ["P", 0.1205, 0.8895, 0.0464], ["P", 0.3867, 0.6183, 0.0461], ["P", 0.6213, 0.3811, 0.0412], ["P", 0.8737, 0.1037, 0.0397], ["P", 0.6202, 0.8794, 0.0367], ["P", 0.8923, 0.6241, 0.0367], ["Ga", 0.9967, 0.2345, 0.0049], ["In", 0.2401, 0.009, 0.9992], ["Ga", 0.0208, 0.7635, 0.0064], ["In", 0.3182, 0.4868, 0.9948], ["Ga", 0.5057, 0.2598, 0.0004], ["In", 0.7717, 0.9328, 0.9854], ["Ga", 0.4801, 0.7572, 0.0083], ["In", 0.7731, 0.4747, 0.9982], ["O", 0.1197, 0.6684, 0.8177], ["O", 0.6728, 0.6432, 0.5065], ["O", 0.5993, 0.6858, 0.8827], ["Ti", 0.5335, 0.1663, 0.7315], ["Y", 0.2366, 0.2427, 0.7878], ["O", 0.7583, 0.1176, 0.4649], ["O", 0.3676, 0.3923, 0.4231], ["Ti", 0.214, 0.6759, 0.8592], ["Ti", 0.1493, 0.2776, 0.6343], ["O", 0.8872, 0.2521, 0.5035], ["O", 0.1225, 0.1665, 0.746], ["Ti", 0.0039, 0.6113, 0.6212], ["Ti", 0.3516, 0.3532, 0.703], ["O", 0.63, 0.2366, 0.5309], ["Ti", 0.442, 0.9876, 0.7979], ["O", 0.2099, 0.414, 0.721], ["O", 0.5773, 0.1128, 0.4216], ["O", 0.204, 0.9352, 0.7186], ["O", 0.7139, 0.7985, 0.6348], ["O", 0.9549, 0.742, 0.595], ["O", 0.9054, 0.2197, 0.7029], ["O", 0.3836, 0.6823, 0.632], ["Ti", 0.7336, 0.2571, 0.4901], ["Ti", 0.2621, 0.7672, 0.9473], ["Ti", 0.8712, 0.2445, 0.6327], ["O", 0.0272, 0.9771, 0.588], ["O", 0.5482, 0.0888, 0.7749], ["Ti", 0.8009, 0.3256, 0.728], ["Y", 0.4169, 0.1267, 0.6436], ["Ti", 0.8486, 0.988, 0.4658], ["O", 0.8002, 0.3182, 0.7764], ["O", 0.332, 0.5802, 0.7758], ["O", 0.7552, 0.2692, 0.9087], ["O", 0.825, 0.2375, 0.5834], ["O", 0.9405, 0.5985, 0.9155], ["Ti", 0.8012, 0.6109, 0.5358], ["O", 0.7878, 0.6143, 0.4406], ["O", 0.7278, 0.525, 0.9433], ["O", 0.8627, 0.5957, 0.6491], ["O", 0.5537, 0.1268, 0.6005], ["O", 0.5062, 0.8147, 0.5037], ["O", 0.8692, 0.3193, 0.9775], ["O", 0.0619, 0.3747, 0.9123], ["O", 0.1235, 0.0871, 0.6608], ["O", 0.6556, 0.967, 0.5409], ["Y", 0.8967, 0.4612, 0.7988], ["O", 0.5289, 0.6412, 0.7379], ["O", 0.2595, 0.8787, 0.5803], ["Ti", 0.366, 0.9054, 0.701], ["O", 0.2665, 0.9198, 0.5014], ["Ti", 0.5877, 0.4084, 0.6615], ["O", 0.997, 0.9591, 0.9003], ["O", 0.8241, 0.0999, 0.6467], ["O", 0.5371, 0.3997, 0.6153], ["Ti", 0.0951, 0.9426, 0.4893], ["Y", 0.1133, 0.5508, 0.9316], ["O", 0.6847, 0.4439, 0.7147], ["Ti", 0.1564, 0.9848, 0.6215], ["Y", 0.9173, 0.7815, 0.9027], ["O", 0.7303, 0.5646, 0.5817], ["Y", 0.117, 0.7622, 0.7032], ["O", 0.8071, 0.7761, 0.5419], ["O", 0.4188, 0.0746, 0.5355], ["O", 0.0861, 0.1281, 0.9764], ["Y", 0.6854, 0.367, 0.5785], ["Ti", 0.0653, 0.4737, 0.7038], ["O", 0.8466, 0.0637, 0.9512], ["O", 0.7532, 0.5977, 0.7816], ["O", 0.2555, 0.0971, 0.598], ["O", 0.1202, 0.4248, 0.7967], ["O", 0.9453, 0.865, 0.9716], ["O", 0.1973, 0.2551, 0.8465], ["Ti", 0.2769, 0.0164, 0.5474], ["O", 0.7024, 0.354, 0.4505], ["O", 0.1741, 0.9232, 0.9512], ["O", 0.5501, 0.6752, 0.97], ["O", 0.7335, 0.8682, 0.4711], ["Ti", 0.4688, 0.7828, 0.8644], ["O", 0.2012, 0.521, 0.8714], ["O", 0.3504, 0.7253, 0.8326], ["Ti", 0.5688, 0.0954, 0.5522], ["O", 0.6053, 0.591, 0.6595], ["O", 0.3542, 0.8329, 0.9849], ["Ti", 0.6701, 0.8284, 0.6839], ["Ti", 0.9554, 0.854, 0.5587], ["O", 0.7704, 0.4397, 0.5154], ["O", 0.0693, 0.8099, 0.5272], ["O", 0.4268, 0.4871, 0.6858], ["Ti", 0.7091, 0.6535, 0.837], ["Ti", 0.8223, 0.08, 0.6977], ["Ti", 0.1132, 0.3733, 0.863], ["O", 0.8157, 0.7542, 0.8502], ["O", 0.4146, 0.8589, 0.7633], ["O", 0.3062, 0.7072, 0.461], ["O", 0.1163, 0.6064, 0.4259], ["Ti", 0.0955, 0.0589, 0.7125], ["O", 0.9276, 0.9789, 0.5142], ["O", 0.3309, 0.9495, 0.6538], ["O", 0.1664, 0.6232, 0.5965], ["Ti", 0.3809, 0.8399, 0.473], ["O", 0.1426, 0.8237, 0.6424], ["Ti", 0.7659, 0.2054, 0.9526], ["Ti", 0.1371, 0.4684, 0.5646], ["Ti", 0.1749, 0.5652, 0.7817], ["Ti", 0.7285, 0.6406, 0.6294], ["O", 0.8636, 0.9098, 0.4178], ["Ti", 0.44, 0.7032, 0.7798], ["O", 0.049, 0.366, 0.6626], ["O", 0.126, 0.6933, 0.9757], ["O", 0.9795, 0.4285, 0.4517], ["O", 0.4878, 0.9282, 0.8443], ["O", 0.0575, 0.3533, 0.5334], ["O", 0.2863, 0.2573, 0.6656], ["Y", 0.1254, 0.6551, 0.4862], ["O", 0.0881, 0.6146, 0.7411], ["O", 0.5081, 0.2735, 0.6814], ["O", 0.3097, 0.7329, 0.702], ["O", 0.5077, 0.8122, 0.6859], ["O", 0.0843, 0.6003, 0.6696], ["O", 0.3004, 0.6039, 0.9482], ["O", 0.451, 0.0524, 0.7046], ["O", 0.148, 0.0821, 0.5254], ["Y", 0.8586, 0.4268, 0.8996], ["O", 0.7478, 0.794, 0.9399], ["O", 0.3689, 0.7865, 0.9031], ["O", 0.1059, 0.832, 0.4553], ["O", 0.7441, 0.3532, 0.6431], ["O", 0.9522, 0.9834, 0.7121], ["O", 0.4026, 0.2729, 0.746], ["O", 0.7006, 0.969, 0.7012], ["O", 0.9497, 0.5776, 0.5143], ["O", 0.4009, 0.3459, 0.9743], ["O", 0.7498, 0.7201, 0.7114], ["Y", 0.9889, 0.1655, 0.5498], ["Ti", 0.4376, 0.654, 0.6793], ["O", 0.0232, 0.213, 0.6093], ["Ti", 0.6835, 0.595, 0.7362], ["O", 0.5547, 0.5559, 0.4388], ["O", 0.6254, 0.1845, 0.9753], ["O", 0.402, 0.9105, 0.4283], ["O", 0.1369, 0.7343, 0.8995], ["O", 0.0117, 0.0391, 0.4505], ["Ti", 0.0222, 0.9968, 0.9464], ["Ti", 0.2513, 0.7472, 0.6111], ["O", 0.9595, 0.3754, 0.8477], ["O", 0.9301, 0.4443, 0.73], ["O", 0.5608, 0.7067, 0.8122], ["O", 0.7701, 0.5142, 0.8497], ["Ti", 0.9444, 0.4125, 0.4999], ["O", 0.2133, 0.3688, 0.5983], ["O", 0.9852, 0.4924, 0.5895], ["Ti", 0.6626, 0.8269, 0.5132], ["Ti", 0.6536, 0.666, 0.9339], ["Ti", 0.6835, 0.5288, 0.4638], ["O", 0.6943, 0.1894, 0.7195], ["O", 0.2068, 0.5404, 0.5273], ["O", 0.3167, 0.0712, 0.7991]]}, "definitions": "The barrier for holes is the channel's valence edge less the insulator's, and that for electrons is the insulator's conduction edge less the channel's. By our own rule, the glass's valence edge passes over one filled level for every 20 anions, which in oxides usually puts it 0.2 to 0.7 eV under the highest, and with nitrogen can put it further. Its conduction edge passes over up to as many empty levels that are spread over fewer than ten atoms.", "run_times": ["r²SCAN and HSE06 on the channel's crystal in our DFT code (8 atoms): 85 s on 16 vCPUs (Intel Xeon).", "melt, quench and vibrations of the glass with PET-MAD, 6 runs (116 atoms): 1,840 to 1,941 s each on 4 vCPUs (AMD EPYC).", "r²SCAN relaxation of the glass in our DFT code, 6 runs (116 atoms): 172 to 366 s each on 16 vCPUs (AMD EPYC).", "levels of the glass in our DFT code, once with HSE06 and twice with dielectric-dependent PBE0, 6 runs (116 atoms): 298 to 775 s each on 16 vCPUs (AMD EPYC, Intel Xeon).", "melt and quench of the insulator on the channel with PET-MAD, 10 runs (245 atoms): 1,156 to 2,192 s each on 16 vCPUs (AMD EPYC).", "r²SCAN relaxation of the stack in our DFT code, 10 runs (245 atoms): 227 to 629 s each on 16 vCPUs (AMD EPYC, Intel Xeon)."]}